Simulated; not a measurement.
{"film": "Ti5Si3", "face": "Ti₅Si₃(0001)", "precursor": "Ti(CH3)Cl3", "co_reactants": ["SiH3N(CH3)2"], "about": "A calculated cycle of thermal atomic layer deposition (ALD), in growth on one face of the film itself, so it says nothing of nucleation on another material. Its values are calculated, and use a measurement only where they say so. The precursor and the process may never have been tried, and volatility wasn't calculated. * marks an adsorbed species, (g) a gas and (s) a solid. Formulas show which atoms are joined, and no multiple bonds.", "caveat": "In rev-vdW-DF2's tests of this slab with Cl, CO and an adatom, a finer k-mesh than the energies' moved an energy of adsorption by up to 0.005 eV (0.2%), and more held layers by 0.08 eV (3.8%), where the percentages are of those energies' mean size. The moments lie in the slab's held underside, and the calculated crystal has none. They vary by a few μB a cell with the method and the k-mesh, at little cost in energy. r²SCAN+rVV10 would make the clean slab a stronger magnet, and 10 meV an atom lower than without spin, but that state isn't used.", "series": ["Thermal ALD on Ti₅Si₃(0001) with SiH3N(CH3)2, in which the metal's precursor changes", "Thermal ALD on Ti₅Si₃(0001) from Ti(CH3)Cl3, in which the co-reactant changes", "Thermal ALD from Ti(CH3)Cl3 and SiH3N(CH3)2, in which the film or its face changes"], "conditions": "Ti(CH3)Cl3 at 10 Pa for 2 s, then SiH3N(CH3)2 at 100 Pa for 10 s, each followed by 5 s in vacuum.", "method": {"slab": "The slab was cut from the crystal at rev-vdW-DF2's lattice (a = 7.444, c = 5.105 Å), and is 7.7 Å thick, with its lowest 53% of atoms held and Si and Ti outermost. In rev-vdW-DF2 it had the lowest surface energy of 13 endings of 3 low-index faces that aren't polar, each in its smallest cell, at chemical potentials midway between those of the film's equilibria with its two neighbouring solids. It's a magnet in rev-vdW-DF2, with up to 0.3 μB on an atom, and the learned potentials that proposed its structures take no spin.", "dft": "Plane-wave PAW DFT in our DFT code. Each adsorbed fragment and each step was calculated alone on a slab about 11 to 14 Å wide. Learned potentials proposed poses and paths, and rev-vdW-DF2 gave the structures and the adsorbates' harmonic vibrations. r²SCAN+rVV10, optB88-vdW and RPBE are single points on those. optB88-vdW is close kin to rev-vdW-DF2, so their agreement shows little. RPBE has no dispersion, and can leave a molecule unbound on those structures, which acts as a false barrier to its landing, so its kinetics means little for bulky precursors. r²SCAN+rVV10 would make this slab a magnet, so for states with a moment it ran without spin, and rev-vdW-DF2's change with spin was added. ", "network": "The steps were listed by rule: the loss of each ligand, the scissions of small fragments, chosen transfers of H and of ligands, and the ways to volatile products. A step outside that list may be faster. A metal complex or silane that any of our cycles doses is taken only in the pose in which it lands, even where a step makes it on the face. Some have a form that is lower by 0.2 to about 2 eV, so such a step can be far too slow. A larger ligand breaks down only by the one or two routes that a rough search with the learned potential PET-MAD found easiest, and takes H in one order. That choice matters: for one Ru precursor, adding other cycles' carbon fragments cut the growth 7 to 600 times, and the precursor's own deposition thousands of times.", "rates": "Harmonic transition-state theory, on the adsorbates' own modes less a saddle's lowest, with those under 50 cm⁻¹ raised to that, and ideal gases with their full entropy. There's no tunnelling, and equivalent paths count once. Diffusion and a molecule's landing in its adsorbed state are assumed to have no barrier. An atom joins or leaves a solid, with no barrier, as a bare adatom. On a flat face a lone one usually lies well above the solid, so the last ligand may leave more easily at a real step or island. A metal atom can also do so with one of the face's O, as at a kink, and in a further run with one halogen. Either can give etching, which may or may not be real. Where DFT's layers of a compound film's own elements, or of Al or Zn, gather into islands, atoms also pass straight between those and the solids, which can speed etching as well as growth, though a step's values are a lone adatom's. Other atoms first have to leave theirs.", "simulation": "Our own mean-field rate equations, with 15 sites a nm² and nothing fitted to measurements, ran from the clean face for up to 100 cycles. Residues can go on building up for thousands, so even a growth that isn't marked as still changing may later fall, or stop. By-products never return, one with a metal, Si or B but no C or H leaves no faster than its vapour pressure in that functional allows (where it isn't also a reactant, and the calculated solids and 100 Pa of O2 can make it up; RPBE's is often many powers of ten above the others', and can give false etching), and the face keeps its structure. In a cycle, residues stay on top and block the face, and a solid that their chemical potentials favour is only noted. The precursor was also run by itself, on the steps that all its cycles on this face share, and once more with its metal's carbides, nitrides, oxides and phosphides free to grow and one atomic layer of the film within reach. Any carbon of its own can also become graphite, with no barrier, in a third such run, and in no other. In those three its own O, and its N except on a nitride, are crowded as its other fragments are. No other solid has a surface of its own, so the model can miss the growth of an oxide that ends a real window. The cycles ended sooner only where they repeated exactly, or were very slow to integrate. Any others are marked as still changing if their deposit varied by over 5% plus 0.005 atoms a nm² in the last 30, unless they swing. A swing's mean can depend on the time steps. The metal and each calculated compound of the film's two elements can grow, with no barrier to nucleation or to mixing, though a bare metal atom reaches a compound only through its pure solid, and one atomic layer of the earlier film can react in each cycle, or in the whole of a reactant's run by itself. Many windows rest on that depth. Si or B that nothing takes up stays adsorbed, so its dose limits itself by assumption. Bare foreign adatoms that are under 1e-20 a site name no solid, unless the face also holds islands of them, or bare carbon chains.", "crowding": "A fragment's binding weakens as in DFT's layers of it, or of one with the same two or more atoms other than H, and steeply beyond the densest, which a small cell can make too sharp for a large ligand. Any other, and NH3, is raised by the layer's spreading pressure times its van der Waals footprint, and if it's volatile by at most its binding. Any attraction in DFT's layers is left out, unless single atoms gather into islands. A gas with a calculated vapour pressure counts as volatile above 1e-4 Pa, a sharp switch that can itself start or stop the growth. Only this cycle's own layers lend their curves, so another cycle on this face may crowd the same fragment differently. A molecule that may lie on top of the layer takes almost no room, so one that evaporates slowly can pile up past a layer. A metal complex's saddle is raised as its reactants are, and any other by the mean of its two sides. There are no hydrogen bonds between unlike species, so NH3 and H2O are hindered too much. In 5678 of our rev-vdW-DF2 calculations of a fragment or a saddle in a layer of another, made after this rule was chosen, the mean rise was 0.52 eV, and 0.80 eV by this rule, whose mean error was 0.50 eV (77% of the rises' mean size). 40% of those layers were of O, CO, Cl or F, and 75% on pure metals. A full layer can jam, since a step's products need their whole size in it, which can give a false lack of growth. Growth can be very sensitive to those sizes: making one residue 7% smaller cut one cycle's a hundredfold, and giving fragments that differ only in H their own sizes, in place of one, moved some onsets by over 200 K, in several functionals alike. The model also assumes that H crowds only H, that bare metal atoms crowd only each other, that a co-reactant's own O, N, halogen, Si, B, Al or Zn species crowd only each other (but for O beside a halide or oxide precursor), and that all the rest crowd each other. In DFT's layers those groups do crowd each other. The assumption stands in for a real layer's defects and for reactions on top of it, so the groups' amounts can add up to more than a real face holds. One further run has a single group. Where a layer was calculated in two cells, and its lone fragment binds more strongly in the wider one than in the narrower, that gain is left out, as is any smaller repulsion."}, "checks_against_measurements": ["This model missed our pass mark against published processes (70% of each outcome right, and temperatures within 50 K, better than guessing their median and 75% in order). So did an earlier version, whose cases guided its changes. It ran at its own doses, on flat faces, and is fitted to no case, but wasn't built blind to any. Growth counted, self-limited or not, at any temperature that the paper tried, unless one foreign solid stayed favoured. The figures are rev-vdW-DF2's. Its new cases are too few for a pass. Of 6 processes that grew the metal, it grew it in 3, but all of those are just old cases with one more dose. In 6 that grew an oxide or a nitride, it grew no metal, but nothing else either. For 7 precursors, its temperatures of decomposition were a mean 219 K from the published ones (42% of the absolute temperature; +162 K with its sign), or 120 K (23%; +40 K) if their carbon can become graphite, against 85 K for guessing their median. Many of the published ones are only upper bounds, and one is disputed. On the old cases, which are no test of the changes, it grew the metal in 19 of the 24 that did (RPBE in 4, and rev-vdW-DF2 in 2 if every adsorbate crowds every other), and wrongly in 3 of the 11 that didn't. It was off by 78 K (16%; +58 K) in 18 lowest reported temperatures of growth, against 47 K for guessing, and by 267 K (50%; +255 K) in 8 of decomposition, or 126 K (24%; +37 K) with graphite, against 86 K. Temperatures outside 50 to 650 °C count as those ends, and without graphite 9 of the 15 precursors didn't decompose below 650 °C. Most of the processes that grew the metal burn the ligands of Ru, Rh or Ir, and none confirms the model's growth from a chloride, or of a silicide or an aluminide.", "The model also missed our pass mark on published processes for Co, Cu, Ni, Pt, W and four nitrides, with no silicide or aluminide among them. They were listed beforehand, but the model was then changed after runs on closely related cycles, and a few weren't calculated. In rev-vdW-DF2 it grew the metal in 13 of 15 that did (7 if every adsorbate crowds every other, and 4 in RPBE), though two of those were only a Cu precursor's own decomposition. The count stayed at 13 until more of nitrogen's steps were added, which made it 14, but that came after these results had been seen, so the gain is no test. It grew the metal in just 2 of 12 more that had been set aside as poorer tests. It grew a conducting nitride in 2 of 10 that did, and only from 450 °C. Of 28 that gave an oxide, another nitride or nothing, it wrongly grew the conductor in 11 (4 with that crowding), and nothing in 14. With O₂ or O₃ as the only co-reactant, all 12 processes of Co, Cu, Ni and W really gave oxides, but it gave the metal in 7. It was off by a mean 122 K (23% of the absolute temperature; +89 K with its sign) in 11 lowest reported temperatures of growth, most of all on the nitrides, against 79 K for guessing their median. In 11 temperatures of decomposition, many only bounds and none on Cu or Ni, it was off by 264 K (51%; +264 K), or 135 K (26%; +84 K) with graphite, against 66 K. Those figures count as 650 °C the 2 that didn't grow below that, and the 7 that didn't decompose (1 with graphite).", "Against the tabulated enthalpies of 26 whole reactions of 12 precursors (halides, carbonyls and RuO₄), for each molecule of precursor, the mean absolute error was 1.57 eV (47% of the mean size) in rev-vdW-DF2, 1.59 (47%) in r²SCAN+rVV10, 1.94 (57%) in optB88-vdW and 1.76 (52%) in RPBE. Every one was too far uphill in every method, so the methods' spread doesn't show this error. VASP repeated three of them in all but RPBE, and was a further 0.05 to 0.36 eV uphill (2% to 13% of the error). In rev-vdW-DF2, 93 differences between them of over 0.3 eV (5.1 on average) were 15% off, and 95% had the right sign. So rev-vdW-DF2 missed our pass mark (0.5 eV and 15%). For 3 that burn two precursors' ligands, the mean absolute error was 5.53 eV (8.9% of the mean size) in rev-vdW-DF2, 4.46 (7.1%) in r²SCAN+rVV10, 5.67 (9.1%) in optB88-vdW and 4.88 (7.8%) in RPBE. So rev-vdW-DF2 missed our pass mark (the same).", "Against 15 barriers of small molecules on Ru, Rh, Ir and NiAl, derived from measurements (three are those of functionals that match molecular beams, one of them RPBE), the mean absolute error was 0.41 eV (46% of the mean size) in rev-vdW-DF2, 0.50 (55%) in r²SCAN+rVV10, 0.35 (39%) in optB88-vdW and 0.16 (18%) in RPBE. On average rev-vdW-DF2 put the 7 from the gas 0.56 eV (77%) too low, the 5 splittings on the surface 0.29 eV (31%) too low and the 3 recombinations 0.28 eV (22%) too high. In rev-vdW-DF2, 29 differences between them of over 0.2 eV (0.87 on average) were 58% off, and 86% had the right sign. So rev-vdW-DF2 missed our pass mark (0.2 eV and 25%, with differences under 50% off and 85% right in sign). RPBE met it. Trends between faces are barely tested. No measured case had a halogen, a precursor or a large ligand, or was on Mo or a silicide.", "Against 9 binding energies of H, O and small molecules on Ru, Rh and Ir, derived from measurements, the mean absolute error was 0.33 eV (29% of the mean size) in rev-vdW-DF2, 0.49 (43%) in r²SCAN+rVV10, 0.33 (29%) in optB88-vdW and 0.29 (25%) in RPBE. In rev-vdW-DF2, all of them were too strong. RPBE's error is mostly that of NH₃ and two alkanes, which it binds too weakly or not at all. In rev-vdW-DF2, 7 differences between them of over 0.2 eV (0.61 on average) were 25% off, and 100% had the right sign. So rev-vdW-DF2 missed our pass mark (0.2 eV and 25%, with differences under 50% off and 85% right in sign). Trends between faces are barely tested. No measured case had a halogen, a precursor or a large ligand, or was on Mo or a compound."], "this_network": {"fragments": 79, "steps": {"with a saddle": 120, "with no saddle on their lowest proposed path": 9, "with an estimated top": 3, "dropped, since a fragment of theirs falls apart by itself": 1}, "layers": 17}, "how_steps_are_given": "Each functional's list is the reaction energy and the barrier (electronic, in eV), and log10 of the rate constant per second at 200, 300 and 400 °C. All are for the bare face, and count from reactants that lie apart, so crowding changes them. A rate is the constant times each reactant's coverage, and a landing's is for one site at its dose's pressure. The bonds and the prefactor are rev-vdW-DF2's, and the prefactor goes with the electronic barrier at 300 °C. The lists of fastest steps rank only scissions, chosen transfers and desorption, and not additions or most other reverse steps, which may be faster.", "cycle": {"simulation": "rev-vdW-DF2's at 400 °C", "outcome": "no growth of Ti5Si3, with solid SiC favoured", "route": "A closed route for one unit of film, which doesn't run at any useful rate. It's pieced together from the commonest steps in any of that simulation's cycles, with a preference for taking up a co-reactant and for ordinary by-products.", "net": {"reaction": "5 Ti(CH3)Cl3(g) + 18 SiH3N(CH3)2(g) → Ti5Si3(s) + 18 CH3NCH2(g) + 5/2 C2H4(g) + 15 SiH3Cl(g) + 16 H2(g)", "electronic energy, and free energy at 200, 300 and 400 °C with each gas at 1 bar, in eV": {"rev-vdW-DF2": [29.13, 7.89, 4.26, 0.6], "r²SCAN+rVV10": [32.73, 11.49, 7.86, 4.2], "optB88-vdW": [30.06, 8.82, 5.19, 1.53], "RPBE": [25.28, 4.04, 0.41, -3.25]}, "agreement": "The functionals agree on the sign at 300 °C, where they differ by up to 7.45 eV, or 168% of its mean size.", "by_other_methods": {"about": "Enthalpy at 298 K, partly from measurement. The gases and the solid's free atoms are in each method, in Gaussians, with rev-vdW-DF2's vibrations. The atoms condense by their elements' measured enthalpies of sublimation (CRC Handbook, 2000), and a compound forms from its elements in rev-vdW-DF2. It has no spin–orbit coupling, whose lowering of a heavy atom would put deposition further downhill. No rate or simulation uses it. Against the tabulated enthalpies of 12 reductions of gaseous halides and oxides by H₂, the mean absolute error was 0.46 eV (20% of the mean size) in ωB97M-V, 0.55 (23%) in ωB97M(2) and 0.35 (15%) in CCSD(T). So ωB97M-V missed our pass mark (0.5 eV and 15%). On the 26 reactions by which the slabs' methods were checked, the mean absolute error was 0.72 eV (21% of the mean size) in ωB97M-V, 0.85 (25%) in ωB97M(2) and 0.32 (9.4%) in CCSD(T). On the 3 that burn ligands, the mean absolute error was 1.68 eV (2.7% of the mean size) in ωB97M-V, 1.68 (2.7%) in ωB97M(2) and 0.32 (2.1%) in CCSD(T) (on the 1 that gave a value). No scored case had Rh or Ir.", "enthalpy_at_25_°C_eV": {"CCSD(T)": 24.52, "ωB97M-V": 23.42, "ωB97M(2)": 25.0}}}, "doses": [{"dose": "Ti(CH3)Cl3", "sum": "5 Ti(CH3)Cl3(g) + 18 Si* + 40 H* → Ti5Si3(s) + 5/2 C2H4(g) + 15 SiH3Cl(g)", "steps": [{"step": "Ti(CH3)Cl3(g) → Ti(CH3)Cl3*", "times": "5", "rev-vdW-DF2": [-2.87, 0.0, 3.8, 3.8, 3.7], "r²SCAN+rVV10": [-3.0, 0.0, 3.8, 3.8, 3.7], "optB88-vdW": [-2.83, 0.0, 3.8, 3.8, 3.7], "RPBE": [-1.39, 0.0, 3.8, 3.8, 3.7]}, {"step": "Ti(CH3)Cl3* → Ti(CH2)Cl3* + H*", "times": "5", "rev-vdW-DF2": [-1.27, 0.4, 9.8, 10.2, 10.5], "r²SCAN+rVV10": [-1.3, 0.48, 9.0, 9.5, 9.9], "optB88-vdW": [-1.22, 0.49, 8.9, 9.5, 9.9], "RPBE": [-0.76, 0.86, 4.9, 6.2, 7.1], "bonds_at_the_saddle": "C–H 1.56 Å", "log10_prefactor": 13.8}, {"step": "Ti(CH2)Cl3* → TiCl3* + CH2*", "times": "5", "rev-vdW-DF2": [-1.33, 0.14, 11.7, 12.0, 12.2], "r²SCAN+rVV10": [-1.39, 0.16, 11.5, 11.9, 12.1], "optB88-vdW": [-1.25, 0.11, 12.0, 12.3, 12.5], "RPBE": [-1.37, 0.0, 13.0, 13.1, 13.1], "bonds_at_the_saddle": "Ti–C 2.77 Å", "log10_prefactor": 13.3}, {"step": "TiCl3* → TiCl2* + Cl*", "times": "5", "rev-vdW-DF2": [-0.57, 0.37, 8.7, 9.4, 9.8], "r²SCAN+rVV10": [-0.56, 0.42, 8.2, 8.9, 9.5], "optB88-vdW": [-0.53, 0.37, 8.7, 9.4, 9.8], "RPBE": [-0.45, 0.43, 8.0, 8.8, 9.4], "bonds_at_the_saddle": "Ti–Cl 2.91 Å", "log10_prefactor": 12.6}, {"step": "TiCl2* → TiCl* + Cl*", "times": "5", "rev-vdW-DF2": [-0.51, 0.35, 9.0, 9.6, 10.1], "r²SCAN+rVV10": [-0.51, 0.39, 8.6, 9.3, 9.8], "optB88-vdW": [-0.47, 0.33, 9.1, 9.7, 10.2], "RPBE": [-0.37, 0.38, 8.7, 9.4, 9.8], "bonds_at_the_saddle": "Ti–Cl 2.83 Å", "log10_prefactor": 12.7}, {"step": "TiCl* → Ti* + Cl*", "times": "5", "rev-vdW-DF2": [-0.4, 0.46, 7.8, 8.6, 9.2], "r²SCAN+rVV10": [-0.39, 0.51, 7.3, 8.2, 8.9], "optB88-vdW": [-0.36, 0.46, 7.8, 8.6, 9.2], "RPBE": [-0.2, 0.54, 7.0, 8.0, 8.7], "bonds_at_the_saddle": "Ti–Cl 2.94 Å", "log10_prefactor": 12.7}, {"step": "2 CH2* → C2H4*", "times": "5/2", "rev-vdW-DF2": [0.51, 1.75, -7.0, -3.7, -1.3], "r²SCAN+rVV10": [0.52, 1.85, -8.0, -4.5, -2.1], "optB88-vdW": [0.42, 1.67, -6.2, -3.0, -0.8], "RPBE": [0.17, 1.54, -4.8, -1.8, 0.2], "bonds_at_the_saddle": "C–C 2.28 Å", "log10_prefactor": 11.7}, {"step": "C2H4* → C2H4(g)", "times": "5/2", "rev-vdW-DF2": [1.95, 1.95, -3.6, 0.0, 2.5], "r²SCAN+rVV10": [2.11, 2.11, -5.4, -1.5, 1.2], "optB88-vdW": [1.86, 1.86, -2.7, 0.7, 3.1], "RPBE": [1.07, 1.07, 5.8, 7.7, 9.1], "log10_prefactor": 17.1}, {"step": "Ti* → Ti(s)", "times": "5", "reaction_energy_eV": {"rev-vdW-DF2": 0.0, "r²SCAN+rVV10": -0.03, "optB88-vdW": -0.03, "RPBE": 0.03}}, {"step": "Ti(s) + Si* → TiSi(s)", "times": "5", "reaction_energy_eV": {"rev-vdW-DF2": -1.29, "r²SCAN+rVV10": -1.45, "optB88-vdW": -1.22, "RPBE": -1.39}}, {"step": "5/2 TiSi(s) → 1/2 Ti5Si3(s) + Si*", "times": "2", "reaction_energy_eV": {"rev-vdW-DF2": 0.51, "r²SCAN+rVV10": 0.6, "optB88-vdW": 0.47, "RPBE": 0.6}}, {"step": "Cl* + Si* → SiCl*", "times": "15", "rev-vdW-DF2": [1.47, 1.53, -2.9, -0.1, 1.9], "r²SCAN+rVV10": [1.6, 1.68, -4.5, -1.4, 0.8], "optB88-vdW": [1.46, 1.49, -2.5, 0.3, 2.2], "RPBE": [1.27, 1.33, -0.8, 1.6, 3.4], "bonds_at_the_saddle": "Si–Cl 2.59 Å", "log10_prefactor": 13.3}, {"step": "SiCl* + H* → SiHCl*", "times": "15", "rev-vdW-DF2": [0.52, 1.25, -0.7, 1.6, 3.2], "r²SCAN+rVV10": [0.53, 1.34, -1.6, 0.8, 2.6], "optB88-vdW": [0.5, 1.26, -0.9, 1.5, 3.1], "RPBE": [0.45, 1.24, -0.6, 1.7, 3.3], "bonds_at_the_saddle": "Si–H 2.17 Å", "log10_prefactor": 12.6}, {"step": "SiHCl* + H* → SiH2Cl*", "times": "15", "rev-vdW-DF2": [0.84, 1.22, 0.3, 2.6, 4.2], "r²SCAN+rVV10": [0.84, 1.37, -1.3, 1.3, 3.1], "optB88-vdW": [0.83, 1.2, 0.5, 2.8, 4.3], "RPBE": [0.76, 1.27, -0.2, 2.2, 3.8], "bonds_at_the_saddle": "Si–H 2.04 Å", "log10_prefactor": 13.3}, {"step": "SiH2Cl* + H* → SiH3Cl*, with no saddle by assumption", "times": "15", "note": "Many starts of SiH3Cl* fell apart as they relaxed on the learned potential PET-MAD, so the simulation lets it split and rejoin with no saddle, beside any path that has one. DFT didn't test that.", "reaction_energy_eV": {"rev-vdW-DF2": 1.08, "r²SCAN+rVV10": 1.15, "optB88-vdW": 1.05, "RPBE": 0.99}}, {"step": "SiH3Cl* → SiH3Cl(g)", "times": "15", "rev-vdW-DF2": [2.65, 2.65, -10.9, -6.1, -2.8], "r²SCAN+rVV10": [2.79, 2.79, -12.5, -7.4, -3.8], "optB88-vdW": [2.54, 2.54, -9.8, -5.2, -2.0], "RPBE": [1.71, 1.71, -0.9, 2.2, 4.3], "log10_prefactor": 17.2}]}, {"dose": "SiH3N(CH3)2", "sum": "18 SiH3N(CH3)2(g) → 18 CH3NCH2(g) + 16 H2(g) + 18 Si* + 40 H*", "steps": [{"step": "SiH3N(CH3)2(g) → SiH3N(CH3)2*", "times": "18", "rev-vdW-DF2": [-3.05, 0.0, 5.0, 4.9, 4.9], "r²SCAN+rVV10": [-3.24, 0.0, 5.0, 4.9, 4.9], "optB88-vdW": [-2.97, 0.0, 5.0, 4.9, 4.9], "RPBE": [-1.79, 0.0, 5.0, 4.9, 4.9]}, {"step": "SiH3N(CH3)2* → SiH2N(CH3)2* + H*", "times": "18", "rev-vdW-DF2": [-1.21, 0.34, 10.2, 10.7, 11.1], "r²SCAN+rVV10": [-1.26, 0.37, 9.8, 10.4, 10.8], "optB88-vdW": [-1.16, 0.38, 9.7, 10.4, 10.8], "RPBE": [-1.1, 0.4, 9.5, 10.2, 10.6], "bonds_at_the_saddle": "Si–H 2.00 Å", "log10_prefactor": 13.7}, {"step": "SiH2N(CH3)2* → SiHN(CH3)2* + H*", "times": "18", "rev-vdW-DF2": [-0.75, 0.41, 8.8, 9.5, 10.0], "r²SCAN+rVV10": [-0.76, 0.53, 7.5, 8.4, 9.1], "optB88-vdW": [-0.73, 0.42, 8.7, 9.4, 9.9], "RPBE": [-0.67, 0.56, 7.1, 8.2, 8.9], "bonds_at_the_saddle": "Si–H 2.01 Å", "log10_prefactor": 13.1}, {"step": "SiHN(CH3)2* → SiN(CH3)2* + H*", "times": "18", "rev-vdW-DF2": [-0.63, 0.68, 6.5, 7.8, 8.6], "r²SCAN+rVV10": [-0.64, 0.76, 5.7, 7.1, 8.0], "optB88-vdW": [-0.6, 0.74, 5.9, 7.3, 8.2], "RPBE": [-0.56, 0.77, 5.6, 7.0, 7.9], "bonds_at_the_saddle": "Si–H 1.94 Å", "log10_prefactor": 13.8}, {"step": "SiN(CH3)2* → N(CH3)2* + Si*", "times": "18", "rev-vdW-DF2": [-0.31, 3.7, 5.4, 6.6], "r²SCAN+rVV10": [-0.4, 1.06, 2.5, 4.4, 5.8], "optB88-vdW": [-0.24, 0.99, 3.2, 5.0, 6.3], "RPBE": [0.0, 0.82, 5.0, 6.5, 7.5], "bonds_at_the_saddle": "N–Si 2.52 Å", "log10_prefactor": 13.8}, {"step": "N(CH3)2* → CH3NCH2* + H*", "times": "18", "rev-vdW-DF2": [-1.29, 0.78, 5.8, 7.1, 7.9], "r²SCAN+rVV10": [-1.33, 0.81, 5.5, 6.8, 7.7], "optB88-vdW": [-1.24, 0.8, 5.6, 6.8, 7.7], "RPBE": [-1.05, 0.86, 4.9, 6.3, 7.3], "bonds_at_the_saddle": "C–H 1.84 Å", "log10_prefactor": 13.9}, {"step": "CH3NCH2* → CH3NCH2(g)", "times": "18", "rev-vdW-DF2": [2.88, 2.88, -12.1, -6.9, -3.2], "r²SCAN+rVV10": [3.06, 3.06, -14.1, -8.5, -4.6], "optB88-vdW": [2.79, 2.79, -11.2, -6.1, -2.6], "RPBE": [1.59, 1.59, 1.5, 4.4, 6.4], "log10_prefactor": 18.4}, {"step": "2 H* → H2*", "times": "16", "rev-vdW-DF2": [2.3, 2.41, -12.1, -7.6, -4.4], "r²SCAN+rVV10": [2.49, 2.59, -14.1, -9.2, -5.8], "optB88-vdW": [2.28, 2.4, -12.1, -7.5, -4.4], "RPBE": [2.16, 2.29, -10.9, -6.5, -3.5], "bonds_at_the_saddle": "H–H 0.84 Å", "log10_prefactor": 13.6}, {"step": "H2* → H2(g)", "times": "16", "rev-vdW-DF2": [0.38, 0.38, 10.9, 11.4, 11.8], "r²SCAN+rVV10": [0.42, 0.42, 10.5, 11.1, 11.5], "optB88-vdW": [0.36, 0.36, 11.2, 11.7, 12.0], "RPBE": [0.17, 0.17, 13.0, 13.1, 13.1], "log10_prefactor": 14.8}]}]}, "competing_reactions": {"fastest_steps_of_each_reactant_and_ligand": {"Ti(CH3)Cl3*": [{"step": "Ti(CH3)Cl3* → Ti(CH3)Cl2* + Cl*, with no saddle by assumption", "note": "Many starts of Ti(CH3)Cl3* fell apart as they relaxed on the learned potential PET-MAD, so the simulation lets it split and rejoin with no saddle, beside any path that has one. DFT didn't test that.", "reaction_energy_eV": {"rev-vdW-DF2": -1.91, "r²SCAN+rVV10": -1.98, "optB88-vdW": -1.83, "RPBE": -1.64}}, {"step": "Ti(CH3)Cl3* → TiCl3* + CH3*", "rev-vdW-DF2": [-1.97, 0.21, 11.5, 11.8, 12.0], "r²SCAN+rVV10": [-2.03, 0.27, 10.9, 11.3, 11.6], "optB88-vdW": [-1.88, 0.24, 11.2, 11.6, 11.8], "RPBE": [-1.68, 0.58, 7.6, 8.6, 9.3], "bonds_at_the_saddle": "Ti–C 2.82 Å", "log10_prefactor": 13.7}, {"step": "Ti(CH3)Cl3* → Ti(CH3)Cl2* + Cl*", "rev-vdW-DF2": [-1.91, 0.13, 11.5, 11.7, 11.9], "r²SCAN+rVV10": [-1.98, 0.13, 11.4, 11.7, 11.8], "optB88-vdW": [-1.83, 0.13, 11.5, 11.7, 11.9], "RPBE": [-1.64, 0.17, 11.1, 11.4, 11.6], "bonds_at_the_saddle": "Ti–Cl 2.68 Å", "log10_prefactor": 12.8}, {"step": "Ti(CH3)Cl3* → Ti(CH3)Cl3(g)", "rev-vdW-DF2": [2.87, 2.87, -11.3, -6.2, -2.6], "r²SCAN+rVV10": [3.0, 3.0, -12.7, -7.4, -3.6], "optB88-vdW": [2.83, 2.83, -10.8, -5.8, -2.3], "RPBE": [1.39, 1.39, 4.5, 6.9, 8.5], "log10_prefactor": 19.1}], "SiH3N(CH3)2*": [{"step": "SiH3N(CH3)2* → SiH2N(CH3)2* + H*", "values": "as above"}, {"step": "SiH3N(CH3)2* → N(CH3)2* + SiH3*", "rev-vdW-DF2": [-0.5, 0.6, 7.1, 8.2, 8.9], "r²SCAN+rVV10": [-0.51, 0.73, 5.7, 7.0, 8.0], "optB88-vdW": [-0.42, 0.6, 7.2, 8.2, 9.0], "RPBE": [-0.2, 0.66, 6.5, 7.7, 8.5], "bonds_at_the_saddle": "N–Si 3.19 Å", "log10_prefactor": 13.5}, {"step": "SiH3N(CH3)2* → SiH3N(CH3)2(g)", "rev-vdW-DF2": [3.05, 3.05, -12.8, -7.3, -3.4], "r²SCAN+rVV10": [3.24, 3.24, -14.9, -9.0, -4.8], "optB88-vdW": [2.97, 2.97, -12.0, -6.6, -2.8], "RPBE": [1.79, 1.79, 0.5, 3.8, 6.0], "log10_prefactor": 19.5}], "CH3*": [{"step": "CH3* → CH2* + H*", "rev-vdW-DF2": [-0.64, 1.09, 3.4, 5.2, 6.5], "r²SCAN+rVV10": [-0.66, 1.12, 3.1, 4.9, 6.2], "optB88-vdW": [-0.59, 1.14, 2.8, 4.7, 6.1], "RPBE": [-0.45, 1.13, 2.9, 4.8, 6.1], "bonds_at_the_saddle": "C–H 1.54 Å", "log10_prefactor": 14.8}, {"step": "CH3* → CH3(g)", "rev-vdW-DF2": [3.22, 3.22, -16.3, -10.5, -6.4], "r²SCAN+rVV10": [3.15, 3.15, -15.5, -9.9, -5.9], "optB88-vdW": [3.12, 3.12, -15.3, -9.7, -5.7], "RPBE": [2.5, 2.5, -8.7, -4.2, -1.1], "log10_prefactor": 17.8}]}, "the_precursor_alone": {"about": "One dose and purge of the precursor on the clean face at 400 °C, in rev-vdW-DF2's simulation.", "gases_given_off_less_taken_up_per_nm2": {"Ti(CH3)Cl3(g)": -32, "TiCl3(g)": 21, "CH3(g)": 16, "H2(g)": 14, "TiCl4(g)": 8.2, "C2H2(g)": 0.33, "C2H4(g)": 0.21}, "left_on_each_nm2": {"C2H2*": 6.5, "Ti*": 2.7, "H*": 2.2, "C*": 0.73, "C2*": 0.14}, "doubt": "For its gases to leave at 400 °C, the model's crowding has to weaken their binding: TiCl3's by at least 1.8 eV and C2H2's by at least 1.9 eV. On a real face they may stay, or react in another way.", "one_of_its_routes": "Ti(CH3)Cl3(g) → TiCl3(g) + CH3(g)", "steps": [{"step": "Ti(CH3)Cl3(g) → Ti(CH3)Cl3*", "values": "as above"}, {"step": "Ti(CH3)Cl3* → TiCl3* + CH3*", "values": "as above"}, {"step": "TiCl3* → TiCl3(g)", "rev-vdW-DF2": [4.34, 4.34, -27.5, -19.6, -14.1], "r²SCAN+rVV10": [4.35, 4.35, -27.6, -19.7, -14.2], "optB88-vdW": [4.25, 4.25, -26.5, -18.8, -13.4], "RPBE": [2.93, 2.93, -12.5, -7.3, -3.6], "log10_prefactor": 18.5}, {"step": "CH3* → CH3(g)", "values": "as above"}]}, "by_thermodynamics": {"about": "Each reactant's most favourable overall reaction by itself or with the film, whatever its rate, among the calculated solids and this network's gases, by rev-vdW-DF2's free energy at 300 °C.", "Ti(CH3)Cl3": {"reaction": "12/5 Ti5Si3(s) + Ti(CH3)Cl3(g) → 9/5 Ti5Si4(s) + 3/2 TiCl2(s) + 3/2 TiH2(s) + TiC(s)", "electronic energy, and free energy at 200, 300 and 400 °C with each gas at 1 bar, in eV": {"rev-vdW-DF2": [-3.57, -2.24, -1.94, -1.65], "r²SCAN+rVV10": [-3.65, -2.32, -2.02, -1.72], "optB88-vdW": [-3.82, -2.49, -2.19, -1.9], "RPBE": [-0.8, 0.52, 0.82, 1.12]}, "agreement": "The functionals disagree on the sign at 300 °C, where they differ by up to 3.01 eV, or 173% of its mean size."}, "SiH3N(CH3)2": {"reaction": "7 Ti5Si3(s) + SiH3N(CH3)2(g) → 11/2 Ti5Si4(s) + 9/2 TiH2(s) + 2 TiC(s) + TiN(s)", "electronic energy, and free energy at 200, 300 and 400 °C with each gas at 1 bar, in eV": {"rev-vdW-DF2": [-9.8, -8.61, -8.28, -7.93], "r²SCAN+rVV10": [-10.08, -8.89, -8.56, -8.21], "optB88-vdW": [-10.1, -8.92, -8.58, -8.24], "RPBE": [-6.18, -4.99, -4.66, -4.31]}, "agreement": "The functionals agree on the sign at 300 °C, where they differ by up to 3.92 eV, or 52% of its mean size."}}, "decomposition_in_the_gas": {"method": "Single points in Gaussian bases in our DFT code, on PBE0-D3(BJ) structures, for the single steps that a search with the learned potential OrbMol-v2 found likeliest. Saddles have transition-state theory's rates, and bonds that break without one a ceiling, from rejoining at every collision. The rates are for 10 Pa of the vapour in 100 Pa of N2, and are forward ones alone, so less is lost where the products rejoin. Surfaces, chains and routes of several steps aren't counted, and can be far faster. Against 5 measured rates of silanes' and aluminium alkyls' eliminations at high pressure, the rates were off by a mean factor of 18.1 in ωB97M-V, 19.8 in PBE0-D3(BJ) and 86.0 in r²SCAN-D4. As free-energy barriers, in ωB97M-V, 8 differences between them of over 0.2 eV (0.68 on average) were 29% off, and 100% had the right sign. So ωB97M-V missed our pass mark (tenfold, with differences under 50% off and 85% right in sign). No transition metal's rate was checked, nor the slowing at low pressure. These rates aren't in the simulation.", "Ti(CH3)Cl3": {"fastest_at_400_°C": "Ti(CH3)Cl3 → TiCl3 + CH3", "log10 of a ceiling on the calculated channels' forward rate per second at 200, 300 and 400 °C": {"ωB97M-V": [-5.4, -1.9, 0.3], "PBE0-D3(BJ)": [-5.9, -2.3, 0.0], "r²SCAN-D4": [-7.2, -3.2, -0.7], "ωB97M(2)": [-7.0, -3.1, -0.6], "CCSD(T)": [-7.2, -3.2, -0.7]}}, "SiH3N(CH3)2": {"fastest_at_400_°C": "SiH3N(CH3)2 → SiHN(CH3)2 + H2", "log10 of the calculated channels' forward rate per second at 200, 300 and 400 °C": {"ωB97M-V": [-14.8, -9.8, -6.3], "PBE0-D3(BJ)": [-13.4, -8.7, -5.3], "r²SCAN-D4": [-12.9, -8.3, -4.9], "ωB97M(2)": [-15.8, -10.6, -7.0], "CCSD(T)": [-15.0, -10.0, -6.5]}}}}, "simulated_growth": {"about": "Simulated every 25 °C. Growth is the metal's atoms a nm² in the last cycle, and counts from 0.15. It's unlimited, as in chemical vapour deposition, if it's over 30 or if a dose of the precursor by itself still deposits over a quarter as much after 200 to 1,900 s of it, on the shared steps, which lack any traps or routes that this cycle's add. That deposit may then still be changing, by tenfold or more. What one reactant deposits otherwise is named at about that share, and etching is a net loss of the metal. Such rates assume an endless supply of gas. Self-limited growth needn't be saturated, since the cycle may clear the residues that stop a reactant by itself. A window is where growth is self-limited, the metal's share of the deposit is within 9 at.% of the film's, the precursor doesn't go on depositing with its residues, and no foreign solid is named. One is named only if it's favoured at the end of every dose (in unlimited growth, of the precursor's), among the elements and the incomplete set of compounds, nearly all binary, that were calculated. The face also has to hold over one atom a nm² of each of its foreign elements, even if only in whole ligands, so a solid may be favoured within a window too. Of several, the one that gains most for each of its atoms is named, though another may be more stable. Wherever growth passed those tests as self-limited, up to five cycles were also run with the precursor's dose 100 times as long, and likewise with that of any co-reactant with Al or Zn. The precursor's part of a deposit is its metal, and that co-reactant's is all the rest. Unless that part was then under 4.5 atoms a nm², or under 7.5 times the usual growth, whole runs followed with the dose 10 and 100 times as long, and one that swings gives its mean. A rise from one length to the next is steep if each usual dose's length adds over 0.15 atoms a nm², and over a quarter of the usual growth. Growth doesn't count as self-limited where that part passes 45 atoms a nm² (80 for the precursor on a metal, with a co-reactant of Si or B, or with one of Al or Zn where the precursor alone deposits under 0.15) with or after a steep rise, even if it then levels off. Where the hundredfold dose gave under 45, but over 13.5 and over 22.5 times the usual growth, a dose 1,000 times as long was run too, which counts only if its own rise is steep. All those runs start from the clean face, which a longer dose can poison sooner, so a rise can be missed. The amounts are given up to 400 °C, and not for the further runs. All four functionals put every checked deposition from a halide, a carbonyl or RuO4 too far uphill, by about half of its enthalpy's mean size, so a lack of growth, or etching, may be false even where they agree.", "doubt": "Any metal from the precursor by itself grows at this compound face's rates, though it would soon cover the face, so such growth may be false. The precursor's carbon has no sink in the model's main runs, so any that stays shuts the face, and limits the growth by assumption. A lack of deposition by the precursor alone, or a window's upper end, is therefore no sign that it's stable. In the other limit, if its carbon can also become graphite with no barrier, which may be too easy, the precursor alone first goes on depositing at 425 °C in rev-vdW-DF2. Only bare C atoms and chains become graphite, so any other fragments can jam the face, and delay that by over 100 K. TiCl3 leaves as fast as its vapour pressure in the model allows at 200 °C in r²SCAN+rVV10. That rate is an upper bound, and the pressure can be several powers of ten off, so any etching, onset or end of growth there is unsure. Near or below the simulated amounts of C*, DFT's layers rebuild the face or react, so their saturation is unsure, and a real face may go on reacting.", "rev-vdW-DF2": {"outcomes": {"50 to 175 °C": "no growth of Ti5Si3, with solid TiC favoured", "200 °C": "no growth of Ti5Si3, with solid C favoured", "225 to 500 °C": "no growth of Ti5Si3, with solid SiC favoured", "525 to 650 °C": "no growth of Ti5Si3, with solid SiC favoured; the precursor by itself deposits more if its residues can form Ti2C"}, "°C": [100, 150, 200, 250, 300, 350, 400], "Ti in a cycle": [0, 0, 0, 0, 0, 0, 0], "Si in a cycle": [0, 0, 0, 0, 0, 0, 0], "Ti from the precursor alone, with no sink for its carbon": [0, 0, 0, 0, 0, 0, 0], "Ti from the precursor alone, if its residues can form solids, and its carbon graphite, with no barrier": [0, 0, 0, 0, 0, 0, 0.073], "still_changing_in_the_last_cycle": "200 °C", "C left in broken ligands by its first dose": [2.2, 2.2, 8.7, 9.1, 9.7, 14], "at_400_°C_where_the_cycles_give_no_growth": {"left_on_each_nm2": {"C*": 6.6, "C2*": 1.2}, "most_limiting_step": "The face is still slowly filling with C, of which the doses remove less than they bring."}}, "r²SCAN+rVV10": {"outcomes": {"50 to 200 °C": "no growth of Ti5Si3, with solid TiC favoured", "225 °C": "no growth of Ti5Si3, with solid C favoured", "250 to 475 °C": "no growth of Ti5Si3, with solid SiC favoured", "500 to 525 °C": "no growth of Ti5Si3, with solid SiC favoured; the precursor by itself deposits more if its residues can form TiC", "550 °C": "no growth of Ti5Si3, with solid SiC favoured; the precursor by itself deposits more if its residues can form Ti8C5", "575 to 625 °C": "no growth of Ti5Si3, with solid SiC favoured; the precursor by itself deposits more if its residues can form Ti2C", "650 °C": "no growth of Ti5Si3, with solid SiC favoured; the precursor by itself deposits more if its residues can form Ti8C5"}, "°C": [100, 150, 200, 250, 300, 350, 400], "Ti in a cycle": [0, 0, 0, 0, 0, 0, 0], "Si in a cycle": [0, 0, 0.0056, 0, 0, 0, 0], "Ti from the precursor alone, with no sink for its carbon": [0, 0, 0, 0, 0, 0, 0], "Ti from the precursor alone, if its residues can form solids, and its carbon graphite, with no barrier": [0, 0, 0, 0, 0, 0, 0.0063], "still_changing_in_the_last_cycle": "225 to 250 °C", "C left in broken ligands by its first dose": [2.2, 2.2, 2.3, 6.1, 9.0, 9.2, 9.8], "at_400_°C_where_the_cycles_give_no_growth": {"most_limiting_step": "None was confirmed. Making C2H2* → C2H2(g) ten times faster both ways raises the growth a few cycles later from 6.7e-05 to 0.0023, the most of 38 tried that pile up no residue, but that gain fades. Over the last 20 of 200 more cycles the mean growth is 1.4e-05 with that haste, and 2.5e-08 without. No other step was followed so long."}}, "optB88-vdW": {"outcomes": {"50 to 175 °C": "no growth of Ti5Si3, with solid TiC favoured", "200 to 350 °C": "no growth of Ti5Si3, with solid SiC favoured", "375 to 400 °C": "no growth of Ti5Si3, with solid SiC favoured; the precursor by itself deposits more if its residues can form Ti2C", "425 to 650 °C": "no growth of Ti5Si3, with solid SiC favoured; the precursor by itself deposits more if its residues can form Ti8C5"}, "°C": [100, 150, 200, 250, 300, 350, 400], "Ti in a cycle": [0.0084, 0, 0, 0, 0, 0.033, 0], "Si in a cycle": [0, 0, 0.036, 0, 0, 0.066, 0], "Ti from the precursor alone, with no sink for its carbon": [0, 0, 0, 0, 0, 0, 0.015], "the same if its residues can form solids": [0, 0, 0, 0, 0, 0], "Ti from the precursor alone, if its residues can form solids, and its carbon graphite, with no barrier": [0, 0, 0, 0, 0, 0, 0.93], "still_changing_in_the_last_cycle": "100, 200 to 225 and 350 °C", "earlier_cycles_that_did_grow_where_the_last_doesn't,_if_ten_or_more": {"375 °C": 21}, "C left in broken ligands by its first dose": [2.2, 2.2, 9.2, 9.1, 9.8, 13], "at_400_°C_where_the_cycles_give_no_growth": {"left_on_each_nm2": {"C*": 6.8, "C2*": 0.14}, "most_limiting_step": "The face is still slowly filling with C, of which the doses remove less than they bring."}}, "RPBE": {"outcomes": {"50 to 100 °C": "no growth of Ti5Si3, with solid TiH2 favoured", "125 to 150 °C": "no growth of Ti5Si3", "225 to 275 °C": "self-limited growth, off the film's composition", "300 °C": "no growth of Ti5Si3, with solid SiC favoured", "325 °C": "no growth of Ti5Si3, with solid SiC favoured; the precursor by itself deposits more if its residues can form Ti2C", "350 to 375 °C": "no growth of Ti5Si3, with solid SiC favoured; the precursor by itself deposits more if its residues can form Ti8C5", "400 °C": "no growth of Ti5Si3, with solid SiC favoured; the precursor by itself deposits more if its residues can form TiC", "425 to 650 °C": "no growth of Ti5Si3, with solid SiC favoured"}, "°C": [100, 150, 200, 250, 300, 350, 400], "Ti in a cycle": [0, 0.075, 0.79, 1.3, 0, 0, 0], "Si in a cycle": [0, 0.061, 0.64, 1.3, 0, 0, 0], "Ti from the precursor alone, with no sink for its carbon": [0, 0, 0, 0, 0.03, 0, 0], "the same if its residues can form solids": [0, 0, 0, 0, 0.038, 2.4, 7.6], "Ti from the precursor alone, if its residues can form solids, and its carbon graphite, with no barrier": [0, 0, 0, 0, 0.038, 2.4, 7.6], "still_changing_in_the_last_cycle": "150 and 200 °C", "earlier_cycles_that_did_grow_where_the_last_doesn't,_if_ten_or_more": {"300 °C": 35}, "C left in broken ligands by its first dose": [2.2, 2.4, 5.1, 7.8, 4.4], "at_150_°C_where_the_cycles_give_no_growth": {"left_on_each_nm2": {"CH2*": 4.7, "H*": 4.3, "CH3NCH*": 1.7}, "most_limiting_step": "None was found within a few cycles, but making CH3* → CH3(g) ten times faster both ways helps later. Over the last 20 of 200 more cycles the mean growth is 0.09 with that haste, and 0.058 without. No other step was followed so long."}}, "rev-vdW-DF2, if every adsorbate crowds every other": {"50 to 225 °C": "no growth of Ti5Si3, with solid TiC favoured", "250 to 275 °C": "self-limited growth, off the film's composition, with solid TiC favoured", "300 to 325 °C": "unlimited growth, off the film's composition, with solid TiC favoured", "350 °C": "unlimited growth, with solid TiC favoured", "375 to 400 °C": "unlimited growth, off the film's composition, with solid TiC favoured; a dose converts or removes nearly all of the main solid within reach, so the amounts may depend on that assumed depth", "425 to 450 °C": "unlimited growth, off the film's composition, with solid TiC favoured; a dose converts or removes nearly all of the main solid within reach, so the amounts may depend on that assumed depth; the precursor by itself deposits more if its residues can form Ti2C", "475 to 500 °C": "unlimited growth, off the film's composition, with solid TiC favoured; the precursor by itself deposits more if its residues can form Ti2C", "525 °C": "unlimited growth, with solid TiC favoured; the precursor by itself deposits more if its residues can form Ti2C", "550 to 650 °C": "unlimited growth, off the film's composition, with solid TiC favoured; the precursor by itself deposits more if its residues can form Ti2C"}, "rev-vdW-DF2, if a metal atom can join or leave the film with one halogen, as at a kink": {"50 to 175 °C": "no growth of Ti5Si3, with solid TiC favoured", "200 °C": "no growth of Ti5Si3, with solid C favoured", "225 to 500 °C": "no growth of Ti5Si3, with solid SiC favoured", "525 to 650 °C": "no growth of Ti5Si3, with solid SiC favoured; the precursor by itself deposits more if its residues can form Ti2C"}}, "one_simulated_cycle": {"about": "Cycle 100 of rev-vdW-DF2's simulation at 400 °C, on each nm². Only the largest amounts are given.", "doses": [{"dose": "Ti(CH3)Cl3", "gases_given_off_less_taken_up": {"Ti(CH3)Cl3(g)": -0.059, "TiCl3(g)": 0.059, "H2(g)": 0.053, "C2H2(g)": 0.028}, "left_after_its_purge": {"Si*": 17, "C*": 6.6, "H*": 2.1, "C2*": 1.2}, "change_in_solids": {}}, {"dose": "SiH3N(CH3)2", "gases_given_off_less_taken_up": {"H2(g)": 0.0073}, "left_after_its_purge": {"Si*": 17, "C*": 6.6, "H*": 2.1, "C2*": 1.2}, "change_in_solids": {}}]}, "simulated_window_up_to_400_°C": {"rev-vdW-DF2": "none", "r²SCAN+rVV10": "none", "optB88-vdW": "none", "RPBE": "175 to 200 °C", "agreement": "The functionals disagree on whether there is one.", "rev-vdW-DF2, if every adsorbate crowds every other": "none", "rev-vdW-DF2, if a metal atom can join or leave the film with one halogen, as at a kink": "none", "what the precursor's own deposition leaves of each window if its carbon can also become graphite with no barrier": {"RPBE": "175 to 200 °C"}, "self-limited growth, without the window's other conditions": {"rev-vdW-DF2": "none", "r²SCAN+rVV10": "none", "optB88-vdW": "none", "RPBE": "175 to 275 °C"}}}